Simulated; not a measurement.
{"material": "amorphous Ge₁₅Te₅₅S₂₄Se₆", "family": "selector and phase-change alloys", "design": {"base": "Te", "second": "Ge", "second_percent": 15, "third": "Se", "third_percent": 6, "fourth": "S", "fourth_percent": 24}, "nominal_atomic_percent": {"Ge": 15.0, "S": 24.0, "Se": 6.0, "Te": 55.0}, "method": "One cell of this glass, which learned potentials quenched from the melt and DFT then relaxed. One cell's values scatter about the glass's. The melts were cooled under a load, which was chosen to bring six trial glasses near their measured densities. So fast a quench leaves more disorder than a real glass has, and the composition may really crystallise or unmix. The cells were relaxed in r²SCAN+rVV10 at one k-point, without spin, first by VASP and then more tightly by our DFT code, which moved this cell's atoms by up to 1.10 Å. The density, the neighbours, the spectrum and HSE06's levels are our DFT code's, of the cells as it left them. The moduli, the formation energy and any dielectric constant are VASP's, of the cells as VASP had left them. A cell counts as relaxed if no force is over 0.15 eV/Å. A learned potential proposes how the ions follow a strain or a field, and directions in which it slides are pinned. That can leave one cell's modulus a fifth too high. The moduli are Voigt's averages, an upper bound. Neighbours are counted within 0.4 Å of the sum of their covalent radii but not across four-membered rings, and their means are over the atoms. The mean bond length averages each kind of bond's median. The formation energy is from the elements' crystals and molecules, whose runs had their own cutoff and k-meshes, with no correction. The electrons' responses are plain r²SCAN's. The spectrum is our DFT code's, of independent electrons on a 2×2×2 mesh, with the empty bands raised by HSE06's shift. Tauc's line is fitted where α is 100,000 to 400,000 per cm. The index is at 1550 nm, from that spectrum alone. The index leaves out the defects' absorption, below the Tauc gap or under 0.25 eV in r²SCAN. From that cut up to the foot of the range of Tauc's fit, or to 0.2 eV above the cut if that is higher, ε₂ is capped by a curve of Tauc's form, (1 − cut/E)², which is scaled to meet the spectrum there, so that ε₂ falls to zero with no step. That shape is a choice. The cut, and the share of ε₂ that the cap keeps, are the whole glass's. A nearly gapless cell's index can be a fifth from the others'. In plain r²SCAN this cell's gap is 0.68 eV at Γ, but 0.52 eV on the spectrum's mesh, so a gap at Γ overstates its band gap.", "check_against_measurements": {"summary": "Against measurements on chalcogenide films and glasses, this method's mean error, and its root-mean-square error in a change, were: density 3% low and 4% (32 cases, and 1 with no value); Young's modulus 14% low and 20% (32 cases); index 7% high and 11% (18 cases); dielectric constant κ 4% high and 24% (8 cases, and 2 with no value); Tauc gap 22% low and 29% (27 cases). Over amorphous materials of all sorts, they were 1% high and 2% for 50 bond lengths, and 1% high and 13% for 53 coordination numbers. Between like materials the Tauc gap did no better than predicting no change. There were too few cases to judge dielectric constant κ. No formation energy or thermal conductivity was compared. The check didn't have the cap on the spectrum, or our DFT code's relaxation, spectra and levels, so the errors with those are untested.", "properties": {"density": {"bar": "met", "least_change_taken_as_resolved": "10%"}, "Young's modulus": {"bar": "missed, with an error in a change of 20%, against a bar of 13% and 44% for predicting no change", "least_change_taken_as_resolved": "22%"}, "refractive index": {"bar": "missed, with an error in a change of 11%, against a bar of 3.5% and 22% for predicting no change", "least_change_taken_as_resolved": "13%"}, "mean bond length": {"bar": "missed, with an error in a change of 2.7% among films, against a bar of 2% and 22% for predicting no change", "least_change_taken_as_resolved": "4%"}, "mean coordination number": {"bar": "missed, with an error in a change of 13% (15% among films), against a bar of 10% and 69% for predicting no change", "least_change_taken_as_resolved": "17%"}}, "failed": {"Tauc gap, between like materials": "an error in a change of 29%, against a bar of 9% and 24% for predicting no change"}}, "caution": "Some of these results are doubtful; see the notes after them.", "atoms_in_the_cell": {"Ge": 15, "S": 24, "Se": 6, "Te": 55}, "density_g_per_cm3": 4.599, "youngs_modulus_gpa": null, "mean_coordination": 2.38, "mean_bond_length_angstrom": 2.534, "formation_energy_ev_per_atom": -0.039, "refractive_index": 3.382, "tauc_gap_ev": 0.838, "bulk_modulus_gpa": null, "shear_modulus_gpa": null, "hse06_gap_between_levels_at_gamma_ev": 1.073, "failures": ["It gave no response to a field. As VASP had left it, its ε∞ was very uneven or far too large, as a level in the gap can make it, and is left out."], "structure_from_the_learned_potential": {"cubic_cell_side_angstrom": 14.833, "positions_angstrom": {"Ge": [[1.712, 6.948, 8.57], [6.303, 10.481, 8.537], [11.067, 8.854, 5.541], [2.942, 10.137, 7.71], [1.851, 4.178, 9.994], [6.38, 13.389, 0.463], [1.978, 1.516, 11.522], [13.317, 8.457, 8.054], [7.312, 10.142, 14.211], [9.982, 7.957, 8.577], [10.739, 8.095, 2.787], [5.849, 10.431, 2.495], [5.363, 8.892, 5.573], [8.434, 8.957, 10.934], [0.135, 11.074, 9.604]], "S": [[4.376, 8.82, 2.339], [1.031, 11.274, 7.572], [12.396, 10.086, 6.836], [2.934, 14.707, 10.288], [7.844, 10.107, 1.535], [9.187, 8.282, 6.548], [7.356, 12.286, 13.561], [2.954, 8.62, 9.343], [14.049, 9.067, 10.06], [7.815, 11.831, 7.632], [11.886, 6.772, 8.372], [3.297, 3.355, 11.492], [4.414, 11.668, 8.331], [3.153, 9.315, 5.675], [10.353, 10.055, 3.829], [11.737, 8.523, 0.889], [5.284, 9.327, 13.769], [4.832, 12.224, 1.577], [11.969, 7.139, 4.428], [0.813, 6.113, 10.445], [6.506, 10.058, 10.72], [8.854, 6.933, 2.314], [8.455, 6.973, 9.861], [6.112, 8.455, 7.624]], "Se": [[0.183, 2.5, 10.257], [0.261, 7.587, 6.799], [10.301, 9.924, 9.84], [6.501, 10.796, 4.744], [8.982, 8.785, 13.217], [13.033, 12.366, 9.35]], "Te": [[5.547, 1.505, 7.423], [5.464, 6.751, 4.112], [1.397, 0.696, 13.899], [6.378, 14.172, 10.425], [12.501, 2.183, 5.569], [6.19, 3.836, 1.611], [0.626, 5.154, 4.483], [5.522, 7.267, 0.188], [14.28, 14.633, 9.123], [4.012, 3.268, 14.795], [6.575, 14.536, 4.324], [11.172, 13.827, 3.551], [8.777, 13.179, 9.497], [2.924, 4.794, 7.707], [10.93, 0.046, 11.299], [0.603, 14.066, 3.0], [11.719, 4.224, 10.628], [12.915, 3.761, 2.879], [13.583, 5.764, 0.805], [11.742, 6.551, 12.13], [11.064, 5.071, 14.463], [1.749, 11.646, 11.597], [10.655, 2.672, 1.679], [4.992, 0.315, 14.01], [11.384, 2.501, 12.851], [2.945, 0.938, 8.086], [4.073, 0.49, 3.492], [11.097, 11.145, 0.49], [12.532, 0.22, 0.288], [7.847, 4.043, 14.049], [7.121, 1.357, 12.228], [1.205, 7.838, 2.066], [1.86, 3.508, 2.654], [8.209, 14.541, 1.974], [11.846, 1.07, 8.907], [8.569, 2.037, 5.602], [10.517, 3.716, 6.797], [0.321, 4.393, 13.83], [8.958, 4.838, 3.484], [1.764, 9.121, 12.681], [10.191, 13.793, 14.356], [7.169, 5.159, 5.737], [6.342, 5.822, 12.647], [0.107, 9.914, 3.54], [2.662, 5.887, 14.378], [12.498, 10.884, 12.995], [9.732, 14.28, 5.837], [13.628, 13.524, 4.922], [14.506, 9.103, 14.516], [14.806, 3.358, 6.557], [0.299, 11.715, 1.416], [4.176, 3.194, 4.16], [8.528, 2.988, 10.117], [14.253, 13.513, 13.379], [6.211, 3.757, 8.936]]}}, "structure_relaxed_by_dft": {"cubic_cell_side_angstrom": 15.002, "positions_angstrom": {"Ge": [[1.753, 7.022, 8.537], [6.396, 10.523, 8.708], [11.246, 9.036, 5.553], [3.021, 10.209, 7.784], [1.999, 4.23, 9.902], [6.311, 13.322, 0.736], [2.131, 1.576, 11.41], [13.523, 8.554, 8.054], [7.294, 10.181, 14.431], [10.188, 8.138, 8.66], [10.904, 8.319, 2.734], [5.84, 10.343, 2.621], [5.46, 8.943, 5.709], [8.564, 9.078, 11.086], [0.238, 11.045, 9.776]], "S": [[4.409, 8.683, 2.56], [1.11, 11.349, 7.727], [12.644, 10.215, 6.843], [3.159, 14.942, 10.228], [7.816, 10.1, 1.587], [9.374, 8.572, 6.65], [7.207, 12.346, 13.872], [3.007, 8.661, 9.375], [14.218, 9.07, 10.102], [7.947, 12.013, 8.031], [12.057, 6.905, 8.421], [3.413, 3.437, 11.438], [4.536, 11.716, 8.396], [3.252, 9.421, 5.732], [10.509, 10.249, 3.858], [11.859, 8.75, 0.837], [5.282, 9.316, 13.988], [4.736, 12.086, 1.727], [12.1, 7.324, 4.394], [0.811, 6.084, 10.331], [6.557, 10.04, 10.888], [8.942, 7.204, 2.4], [8.643, 7.128, 9.924], [6.252, 8.51, 7.743]], "Se": [[0.385, 2.49, 10.017], [0.284, 7.659, 6.786], [10.476, 10.048, 10.035], [6.669, 10.749, 4.808], [9.07, 8.968, 13.4], [13.321, 12.387, 9.528]], "Te": [[6.053, 1.792, 7.674], [5.631, 6.826, 4.242], [1.18, 0.916, 13.668], [6.25, 14.141, 10.537], [12.772, 2.035, 5.954], [6.233, 3.995, 1.659], [0.555, 5.026, 4.473], [5.581, 7.173, 0.072], [14.602, 14.608, 9.152], [4.034, 3.375, 0.012], [6.451, 14.548, 4.716], [11.497, 13.799, 3.615], [8.785, 13.021, 10.057], [3.15, 4.977, 7.686], [11.41, 14.988, 11.612], [0.478, 0.189, 2.072], [11.151, 4.237, 10.614], [12.942, 3.668, 3.1], [13.588, 5.66, 1.135], [11.384, 6.371, 12.411], [10.981, 5.063, 14.84], [1.795, 11.48, 11.819], [10.582, 2.522, 2.067], [4.824, 0.068, 14.507], [11.598, 2.419, 13.128], [3.428, 1.124, 8.108], [4.081, 0.497, 3.779], [11.023, 11.433, 0.556], [11.963, 0.616, 0.421], [7.994, 4.038, 14.316], [6.67, 0.872, 12.613], [1.157, 8.931, 1.55], [2.092, 3.556, 2.647], [8.117, 14.373, 2.338], [12.199, 0.914, 9.065], [8.81, 1.963, 5.622], [10.674, 3.675, 6.873], [0.355, 4.021, 14.69], [9.031, 5.085, 3.48], [1.959, 8.852, 12.588], [9.827, 13.941, 14.709], [7.546, 5.294, 5.836], [6.565, 5.821, 12.798], [14.784, 11.104, 2.396], [2.619, 5.836, 14.637], [12.185, 11.324, 13.072], [10.16, 14.528, 5.912], [14.2, 14.183, 4.278], [14.819, 8.383, 14.197], [0.068, 3.404, 6.663], [0.756, 12.851, 0.428], [4.353, 3.211, 4.309], [8.53, 3.216, 10.863], [13.706, 13.648, 13.251], [6.552, 4.106, 9.143]]}}, "structure_as_vasp_had_left_it": {"cubic_cell_side_angstrom": 14.977, "positions_angstrom": {"Ge": [[1.672, 7.027, 8.59], [6.367, 10.486, 8.644], [11.244, 8.994, 5.534], [2.984, 10.164, 7.746], [1.807, 4.262, 10.064], [6.27, 13.301, 0.613], [1.918, 1.629, 11.681], [13.486, 8.6, 8.074], [7.315, 10.135, 14.381], [10.164, 8.134, 8.628], [10.965, 8.234, 2.734], [5.875, 10.368, 2.589], [5.455, 8.94, 5.667], [8.552, 9.111, 11.036], [0.242, 11.131, 9.695]], "S": [[4.478, 8.672, 2.536], [1.089, 11.338, 7.624], [12.59, 10.232, 6.828], [3.028, 0.025, 10.502], [7.859, 10.114, 1.567], [9.36, 8.488, 6.595], [7.186, 12.286, 13.765], [2.969, 8.657, 9.389], [14.21, 9.153, 10.107], [7.882, 11.941, 7.857], [12.049, 6.923, 8.445], [3.193, 3.517, 11.664], [4.506, 11.682, 8.316], [3.228, 9.323, 5.708], [10.495, 10.165, 3.81], [11.926, 8.652, 0.819], [5.408, 9.065, 13.937], [4.723, 12.055, 1.637], [12.162, 7.279, 4.41], [0.685, 6.18, 10.413], [6.542, 10.072, 10.841], [9.045, 7.095, 2.324], [8.621, 7.139, 9.906], [6.231, 8.461, 7.7]], "Se": [[0.191, 2.523, 10.241], [0.256, 7.674, 6.799], [10.426, 10.094, 9.937], [6.614, 10.812, 4.804], [9.133, 9.014, 13.329], [13.267, 12.43, 9.511]], "Te": [[5.807, 1.883, 7.759], [5.727, 6.899, 4.111], [0.995, 0.917, 13.972], [6.162, 14.074, 10.468], [12.7, 2.008, 5.776], [6.363, 3.897, 1.683], [0.571, 5.07, 4.575], [5.967, 7.011, 0.163], [14.507, 14.688, 9.252], [4.096, 3.408, 0.067], [6.398, 14.604, 4.527], [11.229, 13.73, 3.566], [8.712, 13.096, 9.827], [2.976, 4.888, 7.807], [11.005, 0.043, 11.308], [0.403, 14.691, 2.259], [11.017, 4.247, 10.663], [13.154, 3.549, 2.966], [13.757, 5.598, 0.964], [11.409, 6.332, 12.417], [11.123, 4.833, 14.846], [1.923, 11.658, 11.643], [10.779, 2.411, 1.94], [4.811, 0.108, 14.342], [11.582, 2.274, 12.966], [3.22, 1.132, 8.333], [4.024, 0.735, 3.781], [11.119, 11.315, 0.519], [12.17, 0.388, 0.216], [8.19, 3.72, 14.374], [6.768, 0.849, 12.519], [1.235, 8.638, 1.724], [2.097, 3.659, 2.739], [8.062, 14.448, 2.169], [12.08, 0.97, 8.916], [8.692, 1.96, 5.59], [10.631, 3.668, 6.751], [0.53, 4.829, 13.952], [9.116, 4.981, 3.433], [1.783, 9.133, 12.65], [9.934, 13.82, 14.565], [7.568, 5.22, 5.782], [6.921, 5.619, 12.851], [0.18, 10.765, 3.121], [3.038, 6.056, 14.68], [12.309, 11.262, 13.002], [9.986, 14.458, 5.909], [13.908, 13.835, 4.417], [14.624, 9.152, 14.425], [14.965, 3.336, 6.669], [0.577, 12.295, 0.786], [4.418, 3.46, 4.279], [8.287, 3.347, 10.76], [13.916, 13.588, 13.247], [6.282, 4.285, 9.036]]}}, "notes_on_the_results": {"known_limit": "A later test found that the cells of amorphous Ge₁₅Te₅₅S₂₄Se₆ have partly unmixed. On average, Te is 81% of the atoms in a cell's richer half and 33% in the other, where a random mix would give about 63% and 47%. The means over the cells may therefore depend on their size, and needn't be a uniform film's.", "why_null": "Values of youngs_modulus_gpa, bulk_modulus_gpa and shear_modulus_gpa that aren't known to be sound are left out."}, "run_times": ["melt and quench on a learned NEP in LAMMPS, and an anneal on PET-MAD-S 1.6, 6 runs (100 atoms): 748 to 1,138 s each on 4 vCPUs (AMD EPYC, Intel Xeon).", "r²SCAN+rVV10 relaxation in our DFT code, 6 runs (100 atoms): 138 to 767 s each on 8 vCPUs (Intel Xeon).", "r²SCAN optical spectrum and HSE06 levels in our DFT code, 6 runs (100 atoms): 120 to 262 s each on 16 vCPUs (AMD EPYC, Intel Xeon)."]}